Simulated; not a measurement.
{"material": "Hf0.5Zr0.5O2 with Ho on 18.8% of the cation sites and compensating vacancies on 4.69% of the O sites, stress-free", "wanted": "its permittivity, stiffness and piezoelectric constants", "series": ["Hf0.5Zr0.5O2 with 6 X on cation sites and 3 anion vacancies, in a cell of 32 formula units, stress-free: the element X changes", "Hf0.5Zr0.5O2 with 2n Ho on cation sites and n anion vacancies, in a cell of 32 formula units, stress-free: the number n changes", "Fluorite oxides with 6 Ho on cation sites and 3 anion vacancies, in a cell of 32 formula units, stress-free: the host changes"], "method": "Plane-wave PAW DFT in our DFT code, at 0 K, in a neutral periodic cell of 32 formula units, Hf13Zr13Ho6O61, with a smooth cutoff centred at 570 eV (510 in HSE06). Structures were searched with the learned potential PET-MAD, and relaxed on the forces of r²SCAN+rVV10. The cations are in one fixed quasi-random arrangement. Vacancies and guest anions are on the lowest sites that a search of each stress-free phase found. The search for the tetragonal phase leans against forms in which Hf and Zr lose their eighth bond, so such a form can lie lower. The cell's edges are relaxed and its angles held, but for the monoclinic one. The 4f shell of Ho is held in the core. Values in r²SCAN, PBEsol, LDA and HSE06 are each relaxed again in that functional, on its own lattice. Gaps are between the last filled and the first empty level on four k-points that include Γ, after a search for lower electronic states. Optical permittivities and Born charges are by perturbation theory, on k-points that our DFT code refines. The ions' harmonic response, the stiffness and the Berry phases are by finite differences on the k-point (¼, ¼, ¼), and in HSE06 on those four points.", "definitions": "Permittivities are relative and at fixed strain, stiffnesses are at fixed field, and piezoelectric constants are the proper ones. All are those of one domain, with no part from moving walls, hopping defects or a change of phase. Axes 1, 2 and 3 are x, y and z, which lie along or near each cell's a, b and c. In the polar phase a is the long axis, and c points along the polarisation as counted from the fluorite structure. The tetragonal phase has a cell like the fluorite's, and its fourfold axis is that of its largest shift, which is usually a. d33f is along c, with the plane across it clamped. A mean is a third of the trace. The effective polar frequency is that at which one vibration with all the Born charges' strength would give the ions' part of the permittivity. The shifts are means along axis 3, for a field or a strain along it, and linearity is tested only there. Coordinations are Hoppe's effective ones.", "known_errors": ["Mean errors of r²SCAN+rVV10 against measurements at room temperature, with marks that were set beforehand: monoclinic and polar fluorites' static permittivity, 17% on 4 values (mark 25%); bulk yttria-stabilised zirconia's static permittivity, 21% on 4 values (mark 20%) and 44% on 1 change with doping, which misses; doped tetragonal and cubic films' static permittivity, 41% on 6 values (mark 25%), which misses; yttria-stabilised zirconia's optical permittivity, 9% on 1 value (mark 10%).", "For HfO2 and its alloys alone, the sizes were off by these amounts: static permittivity −31 to +145% (8 values).", "For ZrO2 and its alloys alone, the sizes were off by these amounts: static permittivity −11 to +27% (6 values); optical permittivity +9% (1 value).", "Laboratories differ by up to about half on these permittivities. Stiffnesses, piezoelectric constants, strained films and uncompensated vacancies weren't checked against measurements.", "Against denser k-meshes, in one or two doped cells, the semilocal permittivities, stiffnesses and e33 moved by 0.2% at most, and the shears' e by under 2%, but the one k-point splits tetragonal HfO2's two equal principal values by up to 6%.", "In 16 polar cells VASP, along our DFT code's patterns of shifts, differed on average by 2.9% in the ions' part of ε33, 3.7% in e33 and 0.6% in C33.", "In 3 doped hafnias, the standard deviation between two or three quasi-random arrangements was 0 to 2% in the monoclinic phase's mean static permittivity, 1 to 5% in the polar one's, 18 to 39% in the tetragonal one's and 7 to 43% in e33.", "In 5 doped zirconias, the standard deviation between two or three quasi-random arrangements was 0 to 1% in the monoclinic phase's mean static permittivity, 1 to 10% in the polar one's, 2 to 7% in the tetragonal one's and 3 to 32% in e33."], "doubts": ["Some of these results are doubtful; see the notes after them."], "phases": {"polar orthorhombic (Pca2₁)": {"mean_static_permittivity": {"r²SCAN+rVV10": 26.9, "r²SCAN": 25.7, "PBEsol": 28.2, "LDA": 34.1, "HSE06": 24.3}, "static_permittivity_11_22_33": {"r²SCAN+rVV10": [22.4, 24.9, 33.3], "r²SCAN": [22.3, 24.9, 30.0], "PBEsol": [24.2, 26.9, 33.6], "LDA": [22.8, 25.6, 53.8], "HSE06": [21.1, 23.5, 28.4]}, "mean_optical_permittivity": {"r²SCAN+rVV10": 4.69, "r²SCAN": 4.66, "PBEsol": 5.09, "LDA": 5.1, "HSE06": 4.36}, "e33_C_per_m2": {"r²SCAN+rVV10": -0.14, "r²SCAN": -0.26, "PBEsol": -0.18, "LDA": 0.57, "HSE06": -0.21}, "e31_C_per_m2": {"r²SCAN+rVV10": 0.78, "r²SCAN": 0.09, "PBEsol": 0.61, "LDA": 3.72, "HSE06": 0.03}, "e32_C_per_m2": {"r²SCAN+rVV10": -0.31, "r²SCAN": -0.43, "PBEsol": -0.27, "LDA": 0.66, "HSE06": -0.39}, "e15_C_per_m2": {"r²SCAN+rVV10": 0.23, "r²SCAN": 0.1, "PBEsol": 0.23, "LDA": 0.49, "HSE06": 0.04}, "e24_C_per_m2": {"r²SCAN+rVV10": 0.43, "r²SCAN": 0.42, "PBEsol": 0.34, "LDA": 0.85, "HSE06": 0.47}, "d33_pm_per_V": {"r²SCAN+rVV10": -0.4, "r²SCAN": -0.4, "PBEsol": -0.5, "LDA": -1.5, "HSE06": -0.2}, "d31_pm_per_V": {"r²SCAN+rVV10": 4.6, "r²SCAN": 1.6, "PBEsol": 3.8, "LDA": 15.0, "HSE06": 1.1}, "d32_pm_per_V": {"r²SCAN+rVV10": -2.1, "r²SCAN": -1.5, "PBEsol": -1.8, "LDA": -2.4, "HSE06": -1.3}, "d15_pm_per_V": {"r²SCAN+rVV10": 4.9, "r²SCAN": 2.1, "PBEsol": 5.4, "LDA": 9.5, "HSE06": 0.6}, "d24_pm_per_V": {"r²SCAN+rVV10": 10.3, "r²SCAN": 9.3, "PBEsol": 7.8, "LDA": 16.0, "HSE06": 9.2}, "d33f_pm_per_V": {"r²SCAN+rVV10": -0.16, "r²SCAN": -0.54, "PBEsol": -0.32, "LDA": 1.53, "HSE06": -0.42}, "C11_C22_C33_GPa": {"r²SCAN+rVV10": [311, 388, 369], "r²SCAN": [311, 379, 367], "PBEsol": [300, 372, 355], "LDA": [299, 401, 379], "HSE06": [313, 382, 373]}, "C23_C13_C12_GPa": {"r²SCAN+rVV10": [132, 96, 133], "r²SCAN": [129, 96, 129], "PBEsol": [129, 95, 130], "LDA": [139, 105, 130], "HSE06": [128, 94, 126]}, "C44_C55_C66_GPa": {"r²SCAN+rVV10": [49, 66, 79], "r²SCAN": [49, 65, 77], "PBEsol": [46, 63, 75], "LDA": [57, 59, 78], "HSE06": [56, 65, 77]}, "Hill_bulk_and_shear_moduli_GPa": {"r²SCAN+rVV10": [191, 78], "r²SCAN": [190, 78], "PBEsol": [185, 74], "LDA": [200, 80], "HSE06": [191, 82]}, "gap_eV": {"r²SCAN+rVV10": 4.21, "r²SCAN": 4.24, "PBEsol": 3.73, "LDA": 3.75, "HSE06": 5.35}, "lattice_constants_A": {"r²SCAN+rVV10": [5.234, 5.126, 5.132], "r²SCAN": [5.252, 5.137, 5.147], "PBEsol": [5.225, 5.118, 5.125], "LDA": [5.166, 5.081, 5.082], "HSE06": [5.248, 5.132, 5.143]}, "what_explains_them_in_r²SCAN+rVV10": {"volume_per_cation_site_A3": 34.42, "density_g_per_cm3": 8.249, "by_element": {"Ho": {"coordination": 6.7, "bond_A": 2.283, "bader_charge_e": 2.2, "mean_born_charge_e": 3.94, "shift_against_O_pm_per_MV_per_cm": 1.52, "shift_against_O_pm_per_percent_of_strain": -0.39}, "Hf": {"coordination": 6.5, "bond_A": 2.124, "bader_charge_e": 2.72, "mean_born_charge_e": 5.15, "shift_against_O_pm_per_MV_per_cm": 1.29, "shift_against_O_pm_per_percent_of_strain": -0.32}, "Zr": {"coordination": 6.4, "bond_A": 2.137, "bader_charge_e": 2.68, "mean_born_charge_e": 5.23, "shift_against_O_pm_per_MV_per_cm": 1.38, "shift_against_O_pm_per_percent_of_strain": -0.19}, "O": {"coordination": 3.4, "bond_A": 2.15, "bader_charge_e": -1.37, "mean_born_charge_e": -2.6}}, "largest_shear_stress_that_the_held_shape_leaves_GPa": 1.1, "anions'_mean_polar_shift_A": 0.184, "vacancies'_and_guest_anions'_sites": [{"what": "anion vacancy", "bonded_sites": ["Zr", "Zr", "Zr"], "nearest_dopant_A": 3.5, "nearest_vacancy_A": 3.0}, {"what": "anion vacancy", "bonded_sites": ["Ho", "Ho", "Zr"], "nearest_dopant_A": 2.1, "nearest_vacancy_A": 3.0}, {"what": "anion vacancy", "bonded_sites": ["Hf", "Hf", "Zr"], "nearest_dopant_A": 3.3, "nearest_vacancy_A": 4.8}], "effective_polar_frequency_per_cm": 262, "ions'_part_of_the_permittivity_33": {"linear": 28.6, "between fields of ±1 MV/cm": 29.8}, "with_the_ions_clamped": {"e33_C_per_m2": 0.41, "C33_GPa": 425}, "ions'_part_of_e33_C_per_m2": {"linear": -0.55, "between strains of ±0.5%": -0.56}}}, "tetragonal (P4₂/nmc)": {"mean_static_permittivity": {"r²SCAN+rVV10": 29.0, "r²SCAN": 30.8, "PBEsol": 31.2, "LDA": 27.9, "HSE06": 29.0}, "static_permittivity's_principal_values": {"r²SCAN+rVV10": [26.1, 26.7, 34.4], "r²SCAN": [27.1, 27.4, 37.9], "PBEsol": [27.8, 28.3, 37.4], "LDA": [25.5, 27.2, 31.0], "HSE06": [25.5, 26.3, 35.1]}, "mean_optical_permittivity": {"r²SCAN+rVV10": 4.75, "r²SCAN": 4.72, "PBEsol": 5.16, "LDA": 5.17, "HSE06": 4.42}, "Hill_bulk_and_shear_moduli_GPa": {"r²SCAN+rVV10": [208, 89]}, "gap_eV": {"r²SCAN+rVV10": 4.39, "r²SCAN": 4.4, "PBEsol": 3.89, "LDA": 3.87, "HSE06": 5.6}, "lattice_constants_A": {"r²SCAN+rVV10": [5.135, 5.125, 5.136], "r²SCAN": [5.149, 5.139, 5.15], "PBEsol": [5.126, 5.116, 5.126], "LDA": [5.08, 5.072, 5.08], "HSE06": [5.143, 5.133, 5.142]}, "share_of_Hf_and_Zr_with_eight_bonds_of_those_that_vacancies_allow": {"r²SCAN+rVV10": 0.62, "r²SCAN": 0.55, "PBEsol": 0.55, "LDA": 0.62, "HSE06": 0.49}, "note": "In r²SCAN+rVV10 it's nearer to the cubic phase than to the tetragonal one.", "what_explains_them_in_r²SCAN+rVV10": {"volume_per_cation_site_A3": 33.79, "density_g_per_cm3": 8.403, "by_element": {"Ho": {"coordination": 7.3, "bond_A": 2.323, "bader_charge_e": 2.22, "mean_born_charge_e": 3.96, "shift_against_O_pm_per_MV_per_cm": 0.75}, "Hf": {"coordination": 6.8, "bond_A": 2.136, "bader_charge_e": 2.73, "mean_born_charge_e": 5.25, "shift_against_O_pm_per_MV_per_cm": 0.92}, "Zr": {"coordination": 6.8, "bond_A": 2.156, "bader_charge_e": 2.69, "mean_born_charge_e": 5.34, "shift_against_O_pm_per_MV_per_cm": 0.84}, "O": {"coordination": 3.5, "bond_A": 2.169, "bader_charge_e": -1.37, "mean_born_charge_e": -2.65}}, "largest_shear_stress_that_the_held_shape_leaves_GPa": 0.6, "anions'_mean_tetragonal_shift_along_a_b_c_A": [0.08, 0.01, 0.07], "vacancies'_and_guest_anions'_sites": [{"what": "anion vacancy", "bonded_sites": ["Hf", "Hf", "Zr", "Zr"], "nearest_dopant_A": 4.3, "nearest_vacancy_A": 5.7}, {"what": "anion vacancy", "bonded_sites": ["Hf", "Hf", "Ho", "Zr"], "nearest_dopant_A": 2.2, "nearest_vacancy_A": 5.7}, {"what": "anion vacancy", "bonded_sites": ["Hf", "Ho", "Zr", "Zr"], "nearest_dopant_A": 2.2, "nearest_vacancy_A": 5.7}], "effective_polar_frequency_per_cm": 255, "ions'_part_of_the_permittivity_33": {"linear": 22.0, "between fields of ±1 MV/cm": 22.0}}}, "monoclinic (P2₁/c)": {"mean_static_permittivity": {"r²SCAN+rVV10": 17.6, "r²SCAN": 18.0, "PBEsol": 18.5, "LDA": 17.5, "HSE06": 17.4}, "static_permittivity's_principal_values": {"r²SCAN+rVV10": [15.6, 18.1, 19.1], "r²SCAN": [16.0, 18.6, 19.6], "PBEsol": [16.3, 19.0, 20.1], "LDA": [15.5, 18.0, 19.1], "HSE06": [15.5, 17.9, 18.8]}, "mean_optical_permittivity": {"r²SCAN+rVV10": 4.53, "r²SCAN": 4.5, "PBEsol": 4.89, "LDA": 4.91, "HSE06": 4.2}, "Hill_bulk_and_shear_moduli_GPa": {"r²SCAN+rVV10": [180, 86]}, "gap_eV": {"r²SCAN+rVV10": 4.09, "r²SCAN": 4.13, "PBEsol": 3.65, "LDA": 3.6, "HSE06": 5.28}, "lattice_constants_A": {"r²SCAN+rVV10": [5.326, 5.185, 5.218], "r²SCAN": [5.35, 5.203, 5.227], "PBEsol": [5.324, 5.183, 5.212], "LDA": [5.27, 5.138, 5.172], "HSE06": [5.349, 5.207, 5.218]}, "what_explains_them_in_r²SCAN+rVV10": {"angles_deg": [90.0, 90.0, 98.5], "volume_per_cation_site_A3": 35.62, "density_g_per_cm3": 7.972, "by_element": {"Ho": {"coordination": 6.6, "bond_A": 2.278, "bader_charge_e": 2.2, "mean_born_charge_e": 3.88, "shift_against_O_pm_per_MV_per_cm": 0.57}, "Hf": {"coordination": 6.6, "bond_A": 2.126, "bader_charge_e": 2.72, "mean_born_charge_e": 5.13, "shift_against_O_pm_per_MV_per_cm": 0.54}, "Zr": {"coordination": 6.2, "bond_A": 2.122, "bader_charge_e": 2.66, "mean_born_charge_e": 5.11, "shift_against_O_pm_per_MV_per_cm": 0.54}, "O": {"coordination": 3.3, "bond_A": 2.144, "bader_charge_e": -1.36, "mean_born_charge_e": -2.56}}, "largest_shear_stress_that_the_held_shape_leaves_GPa": 0.9, "vacancies'_and_guest_anions'_sites": [{"what": "anion vacancy", "bonded_sites": ["Hf", "Ho", "Ho"], "nearest_dopant_A": 2.0, "nearest_vacancy_A": 5.5}, {"what": "anion vacancy", "bonded_sites": ["Zr", "Zr", "Zr"], "nearest_dopant_A": 3.8, "nearest_vacancy_A": 5.2}, {"what": "anion vacancy", "bonded_sites": ["Hf", "Zr", "Zr"], "nearest_dopant_A": 3.6, "nearest_vacancy_A": 5.2}], "effective_polar_frequency_per_cm": 335, "ions'_part_of_the_permittivity_33": {"linear": 13.5, "between fields of ±1 MV/cm": 13.5}}}}, "changes": {"from": "Hf0.5Zr0.5O2, stress-free", "the polar phase's mean static permittivity": {"r²SCAN+rVV10": 4.0, "r²SCAN": 2.1, "PBEsol": 4.0, "LDA": 11.4, "HSE06": 1.6, "methods_agree_on_the_sign": "yes"}, "the polar phase's e33, in C/m²": {"r²SCAN+rVV10": 1.38, "r²SCAN": 1.11, "PBEsol": 1.26, "LDA": 2.18, "HSE06": 1.14, "methods_agree_on_the_sign": "yes"}, "the polar phase's d33 with its plane clamped, in pm/V": {"r²SCAN+rVV10": 3.72, "r²SCAN": 2.94, "PBEsol": 3.5, "LDA": 5.69, "HSE06": 2.9, "methods_agree_on_the_sign": "yes"}, "the tetragonal phase's mean static permittivity": {"r²SCAN+rVV10": -31.2, "r²SCAN": -46.5, "PBEsol": -32.2, "LDA": -18.3, "HSE06": -33.9, "methods_agree_on_the_sign": "yes"}, "the monoclinic phase's mean static permittivity": {"r²SCAN+rVV10": -0.9, "r²SCAN": -0.8, "PBEsol": -0.9, "LDA": -1.0, "HSE06": -0.7, "methods_agree_on_the_sign": "yes"}}, "r²SCAN+rVV10_structure_of_the_polar_phase": {"cell_A": [[10.467, 0.0, 0.0], [0.0, 10.252, 0.0], [0.0, 0.0, 10.265]], "fractional_positions": {"Ho": "0.9886 0.9956 0.9994; 0.7698 0.4902 0.7440; 0.4994 0.7560 0.7377; 0.4931 0.4956 0.5027; 0.5091 0.2520 0.2467; 0.2704 0.4888 0.7571", "Hf": "0.9848 0.9909 0.5006; 0.0142 0.7550 0.2652; 0.9879 0.4732 0.4911; 0.0179 0.2533 0.7483; 0.7317 0.7712 0.4972; 0.7311 0.2516 0.5049; 0.5155 0.7573 0.2453; 0.4861 0.4865 0.0065; 0.5151 0.2592 0.7548; 0.2653 0.9917 0.2482; 0.2293 0.7577 0.0025; 0.2489 0.7660 0.4954; 0.2391 0.2577 0.0031", "Zr": "0.9973 0.7596 0.7609; 0.0048 0.4910 0.9919; 0.0142 0.2530 0.2420; 0.7607 0.9980 0.7429; 0.7658 0.9964 0.2526; 0.7408 0.7713 0.0029; 0.7528 0.4821 0.2667; 0.7375 0.2646 0.9977; 0.4845 0.9909 0.9949; 0.4847 0.9999 0.4978; 0.2606 0.9905 0.7487; 0.2600 0.4939 0.2506; 0.2383 0.2585 0.4983", "O": "0.8598 0.8641 0.8665; 0.8790 0.8555 0.6205; 0.8674 0.8588 0.3748; 0.8784 0.8379 0.1286; 0.8529 0.6177 0.9172; 0.9452 0.6040 0.6390; 0.9073 0.5994 0.3477; 0.8828 0.3518 0.8752; 0.8829 0.3498 0.6157; 0.8658 0.3506 0.3752; 0.8844 0.3945 0.1266; 0.9282 0.0927 0.8081; 0.8190 0.0863 0.5670; 0.9377 0.0881 0.3267; 0.8219 0.1096 0.0924; 0.6207 0.8738 0.8774; 0.6314 0.8961 0.6158; 0.6145 0.8820 0.3746; 0.6330 0.8988 0.1272; 0.6493 0.6373 0.6213; 0.6627 0.6454 0.3486; 0.6028 0.6452 0.0833; 0.6196 0.3947 0.8806; 0.6343 0.3744 0.6302; 0.6263 0.3842 0.3788; 0.6384 0.3927 0.1258; 0.6831 0.1585 0.8242; 0.5687 0.1520 0.5815; 0.6793 0.1421 0.3395; 0.5707 0.1557 0.0559; 0.3525 0.8535 0.8745; 0.3792 0.8728 0.6147; 0.3649 0.8494 0.3655; 0.3879 0.8529 0.1195; 0.4451 0.5867 0.8442; 0.3384 0.6239 0.5959; 0.4165 0.6030 0.3153; 0.3211 0.5979 0.0738; 0.3785 0.3429 0.8839; 0.3824 0.3474 0.6280; 0.3574 0.3666 0.3767; 0.3754 0.3642 0.1249; 0.4330 0.0805 0.8155; 0.3130 0.0918 0.5698; 0.4260 0.0779 0.3252; 0.3195 0.0892 0.0750; 0.1168 0.8842 0.8712; 0.1252 0.8563 0.6257; 0.1197 0.8935 0.3780; 0.1365 0.8788 0.1328; 0.1296 0.6349 0.8593; 0.1529 0.6376 0.3760; 0.0676 0.6411 0.1128; 0.1204 0.3786 0.8756; 0.1306 0.3924 0.6138; 0.1109 0.3845 0.3649; 0.1380 0.3934 0.1202; 0.1810 0.1516 0.8276; 0.0720 0.1470 0.5780; 0.1826 0.1563 0.3182; 0.0735 0.1685 0.0750"}}, "notes_on_the_results": {"doubts": ["In every method the polar cell lies 31 to 34% of the way from the pure phase to the antipolar phase, so its piezoelectric constants can be far from an undistorted one's.", "Of two searches for the stress-free polar phase, before any neutral vacancy was added, the less distorted cell was kept, which lay 32% of the way to another phase or variant. The other, at 38%, was 20 meV per formula unit lower in r²SCAN+rVV10.", "The methods disagree widely on the polar phase's e33, in C/m²: from -0.26 to 0.57.", "In every method the tetragonal cell has distorted with the cell's own period, and only 49 to 62% of the Hf and Zr that could have eight bonds keep them. That can halve its permittivity."]}, "run_times": ["one phase's search with PET-MAD, and its r²SCAN+rVV10 relaxations in our DFT code, 6 runs (93 atoms): 832 to 6,725 s each on 8 vCPUs (AMD EPYC).", "r²SCAN+rVV10 relaxations and responses to fields and strains, for 3 phases, in our DFT code (93 atoms): 5,665 s on 16 vCPUs (AMD EPYC 9755).", "the phases relaxed again in r²SCAN, in our DFT code, with steps from PET-MAD (93 atoms): 358 s on 8 vCPUs (Intel Xeon).", "r²SCAN relaxations and responses to fields and strains, for 3 phases, in our DFT code (93 atoms): 2,294 s on 16 vCPUs (Intel Xeon 6975P-C).", "the phases relaxed again in PBEsol, in our DFT code, with steps from PET-MAD (93 atoms): 273 s on 8 vCPUs (Intel Xeon).", "PBEsol relaxations and responses to fields and strains, for 3 phases, in our DFT code (93 atoms): 1,894 s on 16 vCPUs (Intel Xeon).", "the phases relaxed again in LDA, in our DFT code, with steps from PET-MAD (93 atoms): 154 s on 8 vCPUs (AMD EPYC).", "LDA relaxations and responses to fields and strains, for 3 phases, in our DFT code (93 atoms): 1,668 s on 16 vCPUs (AMD EPYC 9755).", "HSE06 relaxations and responses to fields and strains, for 3 phases, in our DFT code (93 atoms): 473 s on one H100."]}